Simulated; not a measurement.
{"formula": "Sc3CuAl2", "space_group": "P4/mmm", "property": "relaxed structure and formation energy", "method": {"name": "r²SCAN", "program": "dft", "known_error": "On alloys and other crystals with few anions or none in our tests, it missed measured formation enthalpies by 0.05 eV per atom and volumes by 1.5% on average. Its competing phases and elements may have used any of our builds. Put on one zero, their energies agreed within 0.13 meV per atom in nine of ten, but about one magnetic run in fifty ended in another state."}, "notes": ["A learned potential took the relaxation's first steps, and DFT finished it. No distortion of lower symmetry was looked for, except any that an order of spins or orbitals brings, so the crystal may be unstable against one.", "The hull is built from a list of measured and predicted phases of these elements, in the same method. Most of those were relaxed by a learned potential and then loosely by DFT, which in a few left the potential's cell as it was.", "In our tests the cohesive energies of 22 transition metals missed by 0.4 eV per atom on average, and a compound carries its elements' errors in proportion.", "The states at the Fermi level are averaged over about 0.1 eV.", "A label such as Sc1 counts that element's sites, in the structure's order.", "The formation energy is relative to hcp Sc (ferromagnetic in r²SCAN, unlike the real metal; the moments lower that metal by about 40 meV per Sc atom), fcc Cu and fcc Al.", "Our list of phases has no other structure of this formula, so none was compared."], "structure": {"cell": {"a": 3.227, "c": 10.715}, "sites": [["Sc", "1a", 0, 0, 0], ["Sc", "2g", 0, 0, 0.3501], ["Cu", "1d", 0.5, 0.5, 0.5], ["Al", "2h", 0.5, 0.5, 0.1755]], "relaxed_in": "r²SCAN", "before_relaxation": {"source": "a calculated one from the Alexandria database", "space_group": "P4/mmm", "cell": {"a": 3.21, "c": 10.96}, "sites": [["Sc", "1a", 0, 0, 0], ["Sc", "2g", 0, 0, 0.35], ["Cu", "1d", 0.5, 0.5, 0.5], ["Al", "2h", 0.5, 0.5, 0.1755]]}}, "values": {"formation_energy_eV_per_atom": -0.407, "energy_above_hull_meV_per_atom": 27, "cohesive_energy_eV_per_atom": 4.27, "band_gap_eV": 0.0, "states_at_fermi_level_per_eV_per_atom": 0.57, "unenhanced_sommerfeld_coefficient_mJ_per_K2_per_mol_of_atoms": 1.34, "density_g_per_cm3": 3.76, "volume_Å3_per_atom": 18.6, "magnetic_order": "none", "dimensions_of_bonding": 3, "is_polar": false, "nearest_neighbours_Å": {"Sc–Cu": 2.79, "Sc–Al": 2.95}, "neighbours": {"Sc1": "8 Al at 2.96 Å and 4 Sc at 3.23 Å [cuboctahedron]", "Sc2": "4 Cu at 2.79 Å, 4 Al at 2.95 Å and 5 Sc (1 at 3.21 and 4 at 3.23 Å)", "Cu": "8 Sc at 2.79 Å and 4 Cu at 3.23 Å", "Al": "8 Sc (4 at 2.95 and 4 at 2.96 Å) and 4 Al at 3.23 Å"}, "shortest_distances_of_other_pairs_Å": {"Cu–Al": 3.48}, "lowest_mixture_of_other_formulas": [{"formula": "Sc2Al", "space_group": "P6_3/mmc", "share_of_atoms": 0.5, "formation_energy_eV_per_atom": -0.376, "structure_is_from": "the Materials Project"}, {"formula": "ScCuAl", "space_group": "P-62m", "share_of_atoms": 0.5, "formation_energy_eV_per_atom": -0.493, "structure_is_by_analogy": true}], "energy_above_that_mixture_meV_per_atom": 27}, "notes_on_the_results": {"notes": ["The relaxed crystal is itself among the listed phases, one from Alexandria.", "No lower state came from starting with parallel or opposed spins."]}, "run_times": {"relaxation_and_ground_state": ["The learned potential PET-MAD, first guess at the structure, which DFT may not use (6 atoms): 10 s on 4 vCPUs (AMD EPYC).", "r²SCAN single point, 12 runs: from 6 s (6 atoms, 288 k-points, light settings) to 26 s (12 atoms, 144 k-points, spin-polarised, light settings) on 4 vCPUs (AMD EPYC), summing to 2.6 min.", "r²SCAN relaxation (6 atoms, 384 k-points, 5 steps): 13 s on 4 vCPUs (AMD EPYC).", "r²SCAN single point with band energies (6 atoms, 392 k-points, bands at 196 k-points): 15 s on 4 vCPUs (AMD EPYC).", "Together these used 13 vCPU-minutes."]}}